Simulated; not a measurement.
{"formula": "Sc4MgRhIr2", "space_group": "R-3m", "property": "optical response and colour of a metal", "method": {"name": "r²SCAN", "program": "dft", "known_error": "In our tests on 21 metals, its reflectance near 633 nm missed the measured one by 4 percentage points in the median, but by 19 to 28 in copper, TiN and AuAl₂, and in an earlier test by 38 in VN."}, "notes": ["The spectrum is that of independent particles, without local fields or spin–orbit coupling. The free electrons' damping isn't calculated, but taken as 0.1 eV. The transitions between bands are smeared by 0.1 eV, and their lifetimes, which would smooth peaks and dips, are left out.", "A reflectance is a flat surface's at normal incidence, and the colour is that of its mirror reflection in daylight. They and ε are means over polarisations. The film is free-standing and has that mean ε, and the sunlight is AM1.5G. The sphere is far smaller than the wavelength, and a value for a range is a mean over photon energy. The dip is the lowest clear local minimum from 390 to 750 nm, and its place is only rough.", "The lowest plasmon is taken as the first energy at which ε₁ rises through zero with an ε₂ under 2, or under 5 if that zero is sharp. The strongest peak of energy loss can lie far higher. Over 8 eV ε₁ often grazes zero, so the plasmon can be many eV wide, and another zero could have counted. Its energy hasn't been tested against measurement."], "values": {"unscreened_plasma_energy_of_free_electrons_eV": 3.56, "least_unscreened_plasma_energy_over_polarisations_eV": 3.3, "polarisation_of_plasmon_and_onset": "across c", "lowest_plasmon_eV": 13.59, "interband_onset_eV": null, "reflectance_percent": {"450 nm": 34, "550 nm": 47, "633 nm": 58, "650 nm": 58}, "permittivity_at_633_nm": {"ε1": -5.2, "ε2": 17}, "dip_in_reflectance": {"wavelength_nm": 440, "reflectance_percent": 33}, "interband_ε2": {"0.5 eV": 23, "0.75 eV": 25, "1 eV": 47, "1.25 eV": 43, "1.5 eV": 27, "2 eV": 16, "3 eV": 8.9, "5 eV": 12}, "plasmonic_quality_−ε1/ε2_at_633_nm": 0.3, "colour_CIELAB": {"L*": 75, "a*": 4, "b*": 17, "C*": 17}, "sunlight_absorbed_by_an_opaque_piece_percent": 45, "daylight_through_a_10_nm_film_percent": 36, "width_of_hyperbolic_range_eV": 0.0, "absorption_of_a_small_sphere_in_water_um2_per_um3": {"400 to 700 nm": 19, "700 to 1350 nm": 4.5}, "mean_interband_ε2_from_800_to_2500_nm": 35}, "structure": {"cell": {"a": 4.61, "c": 22.766}, "sites": [["Sc", "6c", 0, 0, 0.129], ["Sc", "6c", 0, 0, 0.38], ["Mg", "3a", 0, 0, 0], ["Rh", "3b", 0, 0, 0.5], ["Ir", "6c", 0, 0, 0.2521]], "relaxed_in": "r²SCAN", "starting_structure": "a calculated one from the Alexandria database"}, "ground_state": {"method": "r²SCAN", "program": "dft", "energy_above_hull_meV_per_atom": 0, "magnetic_order": "none"}, "notes_on_the_results": {"notes": ["The free electrons' plasma energy is 3.56 eV (3.7 across c and 3.3 along c). The plasmon is given for light polarised across c, where the crystal conducts best. That polarisation's ε₁ first rises through zero at 0.62 eV, but with an ε₂ of 32 that is too damped to count as a plasmon. The lowest zero that is sharp, or has little loss, is the plasmon at 13.59 eV.", "Up to 8 eV, the mean ε₂ of the transitions between bands has local peaks of 53 at 1.1 eV and 19 at 4.3 eV. For light polarised across c, the ε₂ of the transitions between bands is already over 1 at 0.3 eV, the lowest energy that is looked at, so no onset is given. A clear window, in which it stays under 1 just above the plasmon, is looked for only where the plasmon lies under 5 eV.", "At 633 nm, depending on the polarisation, it reflects 57% across c and 60% along c, a contrast of 3 points.", "Between 0.5 and 5 eV, a small sphere of it in water absorbs with its most prominent peak at 2.56 eV, where its cross-section for each volume is 24 μm² per μm³ and ε is −0.39 + 8.7i for the polarisation that absorbs most. By 5 eV that cross-section has risen further, to 44. The sphere's plasmon needs ε₁ near −3.5 and a small ε₂.", "From 2.34 eV to 2.59 eV, ε₁ is negative for one polarisation and positive for another, and that is the widest of several such stretches. But to count as hyperbolic it has to be larger in size than ε₂ in both, and no such range is 0.05 eV wide. Within that stretch it comes nearest at 2.49 eV, where ε is 1.1 + 9.3i across c and −1.1 + 9.5i along c."]}, "run_times": {"this_property": ["r²SCAN single point with independent-particle optics (8 atoms, 500 k-points, 77 empty bands): 31 min on 4 vCPUs (AMD EPYC)."]}}